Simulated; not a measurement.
{"formula": "CuCoGeS4", "space_group": "Imma", "property": "band gap", "method": {"name": "HSE06, without phonons or spin–orbit coupling, but for the values that name the coupling", "program": "dft", "known_error": "In our tests on eight compounds of Cr, Fe, Co or Ni without moments, HSE06's gap was always wider than the measured one, by 0.5 to 2.3 eV, about as much as it lay above plain r²SCAN's."}, "notes": ["If this gap lies between the filled and the empty d levels of Co, HSE06 may overstate it, since in pyrite it sets such levels over 1 eV farther apart than GW does (Zhang and Jiang, 2021, Front. Chem. 9, 747972).", "HSE06's band edges were sought on its k-mesh, at points where the ground state's bands lie at or near their edges, and where its own levels pointed to a narrower gap. So a place that symmetry doesn't fix is usually taken from those bands, and is only rough.", "Coordinates of k are in the reciprocal axes of the conventional cell."], "structure": {"cell": {"a": 6.868, "b": 6.904, "c": 9.647}, "sites": [["Cu", "4e", 0, 0.25, 0.6311], ["Co", "4c", 0.25, 0.25, 0.25], ["Ge", "4a", 0, 0, 0], ["S", "8h", 0, 0.0291, 0.2451], ["S", "8i", 0.2424, 0.25, 0.0147]], "relaxed_in": "r²SCAN", "starting_structure": "a calculated one from the Alexandria database"}, "values": {"band_gap_eV": 0.94, "gap_type": "indirect, but nearly direct", "valence_top_at": "near k = (0.22, 0, 0)", "conduction_bottom_at": "Γ", "least_direct_gap_eV": 0.96, "least_direct_gap_at": "Γ", "band_gap_with_spin_orbit_eV": 0.94}, "ground_state": {"method": "r²SCAN", "program": "dft", "energy_above_hull_meV_per_atom": 0, "band_gap_eV": 0.5, "magnetic_order": "none"}, "notes_on_the_results": {"notes": ["At their nearest, the two edges' k-points lie 0.20 Å⁻¹ apart.", "Spin–orbit coupling doesn't change the gap in r²SCAN on this structure, and so is taken not to change HSE06's."]}, "run_times": {"this_property": ["HSE06 single point with band energies (14 atoms, 4×4×4 k-mesh, bands at 1 k-point): 41 s on 16 vCPUs (AMD EPYC).", "HSE06 single point (14 atoms, 4×4×4 k-mesh): 63 s on 16 vCPUs (AMD EPYC).", "r²SCAN+SOC single point with band energies (14 atoms, 4×4×4 k-mesh, with a search for the band edges over many further k-points): 25 s on 16 vCPUs (AMD EPYC).", "Together these used 34 vCPU-minutes.", "Of these, the runs added for a study of the band edges with spin–orbit coupling (methods run: r²SCAN+SOC) used 6.7 vCPU-minutes.", "A calculation may also rest on runs that weren't added for it."]}}